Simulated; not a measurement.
{"formula": "MgHfNiIr", "space_group": "F-43m", "property": "relaxed structure and formation energy", "method": {"name": "r²SCAN", "program": "dft", "known_error": "On alloys and other crystals with few anions or none in our tests, it missed measured formation enthalpies by 0.05 eV per atom and volumes by 1.5% on average. Its competing phases and elements may have used any of our builds. Put on one zero, their energies agreed within 0.13 meV per atom in nine of ten, but about one magnetic run in fifty ended in another state."}, "notes": ["A learned potential took the relaxation's first steps, and DFT finished it. No distortion of lower symmetry was looked for, except any that an order of spins or orbitals brings, so the crystal may be unstable against one.", "The values with spin–orbit coupling rest on a further run, with no atom moved. All the others leave it out.", "The hull is built from a list of measured and predicted phases of these elements, in the same method. Most of those were relaxed by a learned potential and then loosely by DFT, which in a few left the potential's cell as it was.", "In our tests the cohesive energies of 22 transition metals missed by 0.4 eV per atom on average, and a compound carries its elements' errors in proportion.", "The states at the Fermi level are averaged over about 0.1 eV.", "Our list of phases has no other structure of this formula, so none was compared."], "structure": {"cell": {"a": 6.279}, "sites": [["Mg", "4a", 0, 0, 0], ["Hf", "4b", 0.5, 0.5, 0.5], ["Ni", "4c", 0.25, 0.25, 0.25], ["Ir", "4d", 0.75, 0.75, 0.75]], "relaxed_in": "r²SCAN", "before_relaxation": {"source": "a calculated one from the Alexandria database", "space_group": "F-43m", "cell": {"a": 6.325}, "sites": [["Mg", "4a", 0, 0, 0], ["Hf", "4b", 0.5, 0.5, 0.5], ["Ni", "4c", 0.25, 0.25, 0.25], ["Ir", "4d", 0.75, 0.75, 0.75]]}}, "values": {"formation_energy_eV_per_atom": -0.63, "energy_above_hull_meV_per_atom": 18, "cohesive_energy_eV_per_atom": 5.59, "band_gap_eV": 0.0, "states_at_fermi_level_per_eV_per_atom": 0.52, "unenhanced_sommerfeld_coefficient_mJ_per_K2_per_mol_of_atoms": 1.23, "density_g_per_cm3": 12.17, "volume_Å3_per_atom": 15.48, "magnetic_order": "none", "formation_energy_with_spin_orbit_eV_per_atom": -0.627, "band_gap_with_spin_orbit_eV": 0.0, "states_at_fermi_level_with_spin_orbit_per_eV_per_atom": 0.53, "dimensions_of_bonding": 3, "is_polar": false, "nearest_neighbours_Å": {"Hf–Ni": 2.72, "Mg–Ir": 2.72, "Mg–Ni": 2.72}, "neighbours": {"Mg": "4 Ni at 2.72 Å, 4 Ir at 2.72 Å and 6 Hf at 3.14 Å", "Hf": "4 Ni at 2.72 Å, 4 Ir at 2.72 Å and 6 Mg at 3.14 Å", "Ni": "4 Mg at 2.72 Å, 4 Hf at 2.72 Å and 6 Ir at 3.14 Å", "Ir": "4 Mg at 2.72 Å, 4 Hf at 2.72 Å and 6 Ni at 3.14 Å"}, "lowest_mixture_of_other_formulas": [{"formula": "HfNi3", "space_group": "R-3m", "share_of_atoms": 0.333, "formation_energy_eV_per_atom": -0.498, "structure_is_from": "the Materials Project"}, {"formula": "HfIr", "space_group": "Cmcm", "share_of_atoms": 0.23, "formation_energy_eV_per_atom": -1.053, "structure_is_by_analogy": true}, {"formula": "Mg44Ir7", "space_group": "F-43m", "share_of_atoms": 0.23, "formation_energy_eV_per_atom": -0.228, "structure_is_from": "the Materials Project"}, {"formula": "MgHfIr2", "space_group": "Fm-3m", "share_of_atoms": 0.207, "formation_energy_eV_per_atom": -0.908, "structure_is_from": "the Materials Project"}], "energy_above_that_mixture_meV_per_atom": 18}, "notes_on_the_results": {"notes": ["The formation energy is relative to hcp Mg, hcp Hf, ferromagnetic fcc Ni and fcc Ir.", "No lower state came from starting with parallel or opposed spins."]}, "run_times": {"relaxation_and_ground_state": ["The learned potential PET-OMat, first guess at the structure, which DFT may not use (4 atoms): 7 s on 4 vCPUs (Intel Xeon).", "r²SCAN single point, 12 runs: from 5 s (4 atoms, 5×5×5 k-mesh, spin-polarised) to 25 s (8 atoms, 256 k-points, spin-polarised, light settings) on 4 vCPUs (AMD EPYC), summing to 2.0 min.", "r²SCAN relaxation, 2 runs (4 atoms, 4 steps): 7 s (9×9×9 k-mesh) and 17 s (15×15×15 k-mesh) on 4 vCPUs (AMD EPYC).", "r²SCAN single point with band energies (4 atoms, 9×9×9 k-mesh, bands at 132 k-points): 9 s on 4 vCPUs (AMD EPYC).", "r²SCAN single point with density of states (4 atoms, 13×13×13 k-mesh): 12 s on 4 vCPUs (AMD EPYC).", "r²SCAN+SOC single point with density of states (4 atoms, 13×13×13 k-mesh): 14 s on 16 vCPUs (AMD EPYC).", "Together these used 15 vCPU-minutes."]}}